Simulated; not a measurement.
{"formula": "La4Co3FeO12", "space_group": "P-1", "property": "magnetic ordering temperature, exchange couplings and magnons", "method": {"name": "r²SCAN+U (U = 2.3 eV on Co and 2.5 eV on Fe) fit to collinear orders' energies, with a classical Monte Carlo", "program": "The DFT code and UppASD 6.0.2", "known_error": "On oxides and fluorides with a U it was mostly too low, and came within a quarter of the measured ordering temperature for 7 of 9 in our first test but only 1 of 11 in a second, where it gave 0.1 to 2 times the measured one, and it was far too high for a ferromagnetic iodide."}, "notes": ["Those differ slightly, which adds to the error of any difference between the runs, and can by itself fail a check.", "These values belong to the calculated collinear order, which may well not be the real one, and another order would have others.", "The couplings are from the energies of collinear orders, with the relaxed crystal held. 26 runs were made, in cells of up to 40 atoms. The k-meshes have 18 to 36 points.", "The Curie–Weiss temperature is much rougher than an ordering temperature, and can have the wrong sign where couplings compete.", "A coupling's neighbours are the number of such pairs that an atom of its first site has, on average.", "With a U the couplings and magnons may still be too strong. Classical spins order too low, which can hide that in the temperature.", "An element's sites are numbered as they come in the structure.", "The remaining notes are on the crystal's structure and ground state.", "In our tests on oxides, the gap in r²SCAN with a U missed measured ones by 0.5 eV on average, and was about as often too wide as too narrow.", "r²SCAN+U can choose the wrong magnetic order, or give one to a crystal that really has none."], "caution": "Some of these results are doubtful; see the notes after them.", "structure": {"cell": {"a": 5.451, "b": 5.518, "c": 7.669, "alpha": 90.12, "beta": 91.09, "gamma": 89.95}, "sites": [["La", "2i", 0.0048, 0.5002, 0.7526], ["La", "2i", 0.4978, 0.0014, 0.2493], ["Co", "1a", 0, 0, 0], ["Co", "1b", 0, 0, 0.5], ["Co", "1e", 0.5, 0.5, 0], ["Fe", "1h", 0.5, 0.5, 0.5], ["O", "2i", 0.0022, 0.0527, 0.2489], ["O", "2i", 0.216, 0.7063, 0.0249], ["O", "2i", 0.218, 0.2726, 0.5277], ["O", "2i", 0.292, 0.2183, 0.9721], ["O", "2i", 0.2739, 0.7834, 0.4744], ["O", "2i", 0.4993, 0.555, 0.7537]], "relaxed_in": "r²SCAN+U (U = 2.3 eV on Co and 2.5 eV on Fe)", "starting_structure": "a calculated one from the Materials Project"}, "values": {"curie_temperature_K": 294, "mean_field_temperature_K": 380, "curie_weiss_temperature_K": 332, "model_keeps_the_order": true, "magnon_bandwidth_meV": 80, "spin_wave_stiffness_meV_Å2": 241, "exchange_stiffness_pJ_per_m": 3.8, "mean_spins_with_what_they_induce_μB": {"Co1": 4.0, "Fe": 5.0}, "chief_couplings": [{"pair": "Co1–Fe", "distance_Å": 5.42, "neighbours": 4, "J_meV": 5.0}, {"pair": "Co1–Fe", "distance_Å": 5.49, "neighbours": 4, "J_meV": 4.7}, {"pair": "Co1–Co1", "distance_Å": 5.45, "neighbours": 2, "J_meV": 7.9}, {"pair": "Co1–Co1", "distance_Å": 5.52, "neighbours": 2, "J_meV": 14.9}, {"pair": "Co1–Co1", "distance_Å": 7.75, "neighbours": 2, "J_meV": 15.3}, {"pair": "Fe–Fe", "distance_Å": 5.45, "neighbours": 2, "J_meV": 7.4}, {"pair": "Fe–Fe", "distance_Å": 7.67, "neighbours": 2, "J_meV": 7.7}]}, "ground_state": {"method": "r²SCAN+U", "program": "dft", "energy_above_hull_meV_per_atom": 0, "magnetic_order": "ferromagnetic", "kind_of_order_is_decided_in_this_method": false}, "notes_on_the_results": {"notes": ["They are fitted to E = −Σ J e·e over pairs of unit vectors, so a positive J favours parallel spins. There are 14 couplings, out to 9.3 Å, which take in those of longer bonds. Of the couplings, 5 are too small to tell from none, and taken as none. The fit has no separate term for 2 bonds within that reach. The fit misses the energies by 2.8 meV per spin, where those energies span 61 meV per spin. So large a misfit could hide weak couplings that matter, so the results are rough.", "All of one atom's couplings add up to: Co1 +115, Fe +69.0 meV.", "In the model this order is stable against every small turn, so no spiral, canting or other order lies lower.", "The magnons are from linear spin-wave theory without anisotropy. Their stiffness is the geometric mean of three principal values that run from 170 to 370 meV Å².", "With the same couplings, quantum spins that all had one S would have mean-field and Curie–Weiss temperatures (S + 1)/S times as large as these classical ones. But the model's moments differ in size, and if the real spins do too, no such factor holds."]}, "run_times": {"this_property": ["r²SCAN+U single point, 25 runs (spin-polarised): from 12 s (20 atoms, 36 k-points) to 4.2 min (40 atoms, 3×3×3 k-mesh) on 16 vCPUs (AMD EPYC), summing to 37 min.", "r²SCAN+U single point (40 atoms, 3×3×3 k-mesh, spin-polarised): 14 min on 16 vCPUs (AMD EPYC).", "UppASD, classical Heisenberg Monte Carlo temperature scan with the model's ground state and spin waves (2 spins and 13 couplings per cell, supercells of some thousands of spins): 38 s on 16 vCPUs (AMD EPYC).", "Together these used 14 vCPU-hours."]}}